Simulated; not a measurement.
{"property": "capture of carriers at a defect's level", "host": "wurtzite GaN", "formula": "GaN", "space_group": "P6_3mc", "defect": "Be on a site of Ga next to Sc on a site of Ga", "symbol": "Be_Ga–Sc_Ga", "level": "(0/-1)", "series": ["Capture at the levels of Be_Ga–Sc_Ga in wurtzite GaN", "Capture at the (0/-1) level of Be_Ga in wurtzite GaN, alone and with a neighbouring defect", "Capture at the (0/-1) level of Sc_Ga in wurtzite GaN, alone and with a neighbouring defect"], "method": "Every value is calculated by DFT, and not measured, in our plane-wave PAW DFT code. Each is under its method's name: the screened hybrid HSE06; DD-r²SCAN, which is r²SCAN with a share of 1/ε∞ = 0.184 of unscreened exact exchange; the middle-range hybrid HISS; or plain r²SCAN, whose gap is too narrow. The cell has 156 sites, on r²SCAN's lattice, with one mean-value k-point and smooth cutoffs centred on 480 eV (HSE06 and HISS) and 510 eV (DD-r²SCAN and r²SCAN). Each charge's start came from a search of many sites, shapes and spins in r²SCAN and HSE06, on an earlier build. HSE06 relaxed those starts. To find two states that a downhill path joins, one charge's structure is then given the other charge and relaxed. Each method relaxed both states at those spins, and followed each along the line through the minima, with closed shells kept unpolarised. Lower electronic states were searched for at both minima's structures, and not at the other points. The points take a looser SCF tolerance than the default, which moved a test's energy by under 0.2 meV. Where the carrier leaves its orbital on the defect, the difference of the two curves is extended as a straight line. Levels have Kumagai and Oba's correction (Phys. Rev. B 89, 195205), and count from that method's own band edges. The ions beyond the cell are added, as a second vibration that a point charge displaces, to the relaxation energies, Huang–Rhys factors, light, barriers and cross-sections. Cross-sections follow Alkauskas, Yan and Van de Walle (Phys. Rev. B 90, 075202), on each method's anharmonic curves. All take HSE06's electron–phonon coupling with the bands within 26 meV of the edge, uncorrected for the cell's charge, and a point charge's Sommerfeld factor at HSE06's harmonic mean mass. That analysis is by our own code. There is no spin–orbit coupling, dispersion term, vibrational entropy or narrowing of the gap by vibrations.", "lab_check": {"result": "This kind missed most of the marks that were set before it was compared with measurements. Only its levels passed. The figures are HSE06's, mostly for Si, Ge and GaN, and no gate oxide or silicon nitride was checked.", "levels": "Passed in HSE06 and DD-r²SCAN, and missed in the other two. 55 of 57 were found, and missed by 0.13 eV on average (10% of the gap), and by up to 0.67. DD-r²SCAN's missed by 0.13, HISS's by 0.18 and r²SCAN's by 0.28. Differences within a host missed by 0.14 eV, which is 90% of their mean size, though those over 0.2 eV had the right sign in 93% of pairs. The only three in oxides (Ga₂O₃ and ZnO) were all about 0.4 eV too shallow (34 to 71% of their depth). HSE06's gaps of GaN and AlN are 8% too narrow, and the other hybrids' 5 to 16% too wide. Oxides' gaps may be further off.", "relaxation_energies": "Missed. 20 were too large by 0.17 eV on average (53% of the measured mean), as an offset and not a factor, and the other hybrids' were larger still. In GaN about 0.07 eV of that comes from how the measured ones are defined. Changes within a host were good to 28%, and those over 0.1 eV had the right sign in 96% of pairs. Ten phonon energies were 37% too low, largely as they leave out the ions beyond the cell.", "light": "Missed. All 16 energies were too low, by 0.45 eV on average (17%; DD-r²SCAN's missed by 12% and HISS's by 11%) and by up to 1.3 in ZnO, though changes over 0.2 eV within a host all had the right sign. Ten widths in GaN were within 11% on average, but their order was unreliable.", "cross_sections": "Missed badly. 30 of 44 got a value. The 16 that release under three times their relaxation energy were off by a median factor of 10, and by up to 10⁵. The other 14 were off by a median factor of about 6,000, and by up to 10¹⁰ or more, nearly all too low, as were all 7 at attractive centres.", "barriers": "Missed. The cross-sections' own had a value for only 11, which missed by 0.02 eV on average, or as much as their size. Of the 16 classical barriers on the curves, 8 were under 0.1 eV, and the rest were 0.12 to 2.3 eV. So a high barrier or a small cross-section here doesn't show that the real capture is slow."}, "known_error": "A random sample, of 69 levels of 25 defects, was repeated in HSE06 in a cell about twice as large, at one k-point. In gaps over 2 eV the levels moved by 0.3% of the gap on average, the relaxation energies by 1.5% of their mean and the barriers by 5% of theirs. In narrower gaps those were 1.3%, 7% and 27%, the last mostly in a few cases. Cross-sections typically moved under twofold, but at worst by over 10⁵ (in Ge). By the later, fuller set of those repeats, about one in nine distances between the minima, and one in seven Huang–Rhys factors, moved by 10% or more. Searching 26 crossings in all coordinates changed their barriers by about 20% of their mean, and lowered 5 by over 0.1 eV. In a small cell, VASP's HSE06 repeated 172 sums of the two relaxation energies to 0.3% of their mean in the wider gaps, and to 0.5% in the narrower. In one more it ended in another electronic state, and was 55% higher. A barrier that rests on an extended curve is rough. Searching 61 defects again, with three times the random moves, found a lower state at 7 of their 183 stable charges (4%).", "definitions": "Q is the mass-weighted distance along the straight line from the higher charge's minimum (x = 0) to the lower's (x = 1). A charge's relaxation energy is its energy at the other's structure above its own minimum. Its phonon energy is from the cell's curvature along Q about that minimum, and its Huang–Rhys factor counts the phonons in its relaxation. A barrier on the curves is the least classical energy at which the two states meet, with the carrier at its band's edge. Tunnelling or a crossing off the line can make a real activation energy far lower, and a repulsive centre's field adds to it. Marcus's is (released − λ)²/4λ, for the mean relaxation energy λ, where the two are within twofold. A capture is inverted if it releases more than the final charge's relaxation energy. Light's energies are vertical ones, between the level and that band's edge. They're given where they lie in the gap and both charges keep the carrier on the defect, and don't show that it glows. A width is at half height, for a Gaussian. It takes one vibration along the line for all those in the cell, and so is narrower than they would give wherever soft and stiff ones both take part. A cross-section is for direct capture by many phonons alone, into one final structure, and is the coefficient over √(3kT/m), with the density-of-states mass. It leaves out capture through excited or hydrogen-like states, other vibrations, Auger capture and light, so a real one can be far larger. The carrier is taken to be in its band, though many oxides trap holes by themselves. A host's atom between the sites, with an empty site beside it, has sometimes just swung aside by about 1 Å, with its bonds whole. A small v is a vacancy.", "notes_with_values_in_HSE06_unless_they_name_another_method": ["Some of these results are doubtful; see the notes after them."], "band_gap_eV": {"HSE06": 3.21, "DD-r²SCAN": 3.69, "HISS": 4.06, "r²SCAN": 2.36}, "level_above_valence_band_eV": {"HSE06": 0.47, "DD-r²SCAN": 0.8, "HISS": 0.97, "r²SCAN": -0.01}, "distance_between_the_minima_u½Å": {"HSE06": 2.84, "DD-r²SCAN": 2.89, "HISS": 2.99, "r²SCAN": 2.54}, "longest_move_of_an_atom_Å": {"HSE06": 0.43, "DD-r²SCAN": 0.44, "HISS": 0.45, "r²SCAN": 0.4}, "part_of_each_relaxation_energy_from_ions_beyond_the_cell_eV": 0.14, "states": [{"charge": 0, "net_spin_μB": 1, "structure_in_HSE06": "One Sc lies on a 4-fold site of Ga, with 4 N at 2.06 to 2.09 Å. Those two atoms are 3.26 Å apart.", "relaxation_is_a_rough_one_from_an_extended_curve_in": "HSE06, DD-r²SCAN, HISS and r²SCAN", "relaxation_energy_eV": {"HSE06": 0.97, "DD-r²SCAN": 1.12, "HISS": 1.33, "r²SCAN": 0.65}, "phonon_energy_meV": {"HSE06": 34, "DD-r²SCAN": 36, "HISS": 37, "r²SCAN": 29}, "Huang_Rhys_factor": {"HSE06": 26.0, "DD-r²SCAN": 29.0, "HISS": 33.0, "r²SCAN": 19.0}}, {"charge": -1, "net_spin_μB": 0, "structure_in_HSE06": "One Sc lies on a 4-fold site of Ga, with 4 N at 2.03 to 2.11 Å. One Be lies on a 4-fold site of Ga, with 4 N at 1.80 to 1.88 Å. Those two atoms are 3.08 Å apart.", "relaxation_energy_eV": {"HSE06": 1.12, "DD-r²SCAN": 1.13, "HISS": 1.18, "r²SCAN": 0.95}, "phonon_energy_meV": {"HSE06": 45, "DD-r²SCAN": 44, "HISS": 43, "r²SCAN": 46}, "Huang_Rhys_factor": {"HSE06": 23.0, "DD-r²SCAN": 24.0, "HISS": 26.0, "r²SCAN": 19.0}}], "electron_capture": {"reaction": "Be_Ga–Sc_Ga(0) + e⁻ → Be_Ga–Sc_Ga(-1)", "centre": "neutral", "energy_released_eV": {"HSE06": 2.74, "DD-r²SCAN": 2.89, "HISS": 3.09, "r²SCAN": 2.37}, "Marcus's_barrier_eV": {"HSE06": 0.69, "DD-r²SCAN": 0.69, "HISS": 0.67, "r²SCAN": 0.77}, "emitted_light_eV": {"HSE06": 1.62, "DD-r²SCAN": 1.76, "HISS": 1.91, "r²SCAN": 1.42}, "its_width_at_0_K_eV": {"HSE06": 0.44, "DD-r²SCAN": 0.44, "HISS": 0.44, "r²SCAN": 0.43}, "direct_multiphonon_cross_section_at_300_K_cm²": {"HSE06": "under 1e-24", "DD-r²SCAN": "under 1e-24", "HISS": "under 1e-24", "r²SCAN": 1.6e-24}, "in_HSE06": {"coupling_eV_per_u½Å": 0.0049, "coupling_taken_at": "Be_Ga–Sc_Ga(0)", "Sommerfeld_factor_at_300_K": 1.0}}, "hole_capture": {"reaction": "Be_Ga–Sc_Ga(-1) + h⁺ → Be_Ga–Sc_Ga(0)", "centre": "attractive", "energy_released_eV": {"HSE06": 0.47, "DD-r²SCAN": 0.8, "HISS": 0.97, "r²SCAN": -0.01}, "barrier_rests_on_an_extended_curve_in": "HSE06, DD-r²SCAN, HISS and r²SCAN", "barrier_on_the_curves_eV": {"HSE06": 0.09, "DD-r²SCAN": 0.03, "HISS": 0.04}, "Marcus's_barrier_eV": {"HSE06": 0.08, "DD-r²SCAN": 0.02, "HISS": 0.02, "r²SCAN": 0.2}, "absorbed_light_that_frees_the_carrier_eV": {"HSE06": 1.59, "DD-r²SCAN": 1.93, "HISS": 2.15, "r²SCAN": 0.95}, "doubts_on_the_cross_section": "A value over 3.2e-14 cm² passes what s-wave scattering allows at 300 K, so it only shows that the capture is very fast.", "direct_multiphonon_cross_section_at_300_K_cm²": {"HSE06": 4.4e-14, "DD-r²SCAN": 3.5e-13, "HISS": 3.2e-13, "r²SCAN": 3e-16}, "its_range_among_the_hybrids_in_decades": 0.9, "in_HSE06": {"coupling_eV_per_u½Å": 0.063, "coupling_taken_at": "Be_Ga–Sc_Ga(0)", "Sommerfeld_factor_at_300_K": 12.0, "coefficient_at_300_K_cm³_per_s": 4.4e-07, "cross_section_cm²": {"150 K": 2.7e-14, "450 K": 5.6e-14}, "its_activation_energy_near_300_K_eV": 0.02}}, "agreement_between_methods": {"the_level_lies": {"in the gap's lower half": "HSE06, DD-r²SCAN and HISS", "outside the gap": "r²SCAN"}, "the_lower_barrier_on_the_curves_is": {"the hole's": "HSE06, DD-r²SCAN, HISS and r²SCAN"}, "the_electron's_capture_is": {"inverted": "HSE06, DD-r²SCAN, HISS and r²SCAN"}, "the_hole's_capture_is": {"not inverted": "HSE06, DD-r²SCAN, HISS and r²SCAN"}, "range_of_λ_among_the_hybrids_as_percent_of_its_mean": 19}, "atoms_in_HSE06": {"orbital_that_takes_the_carrier": "By Löwdin's projections at x = 0.5 and one k-point, which can make like atoms differ, it has 56% on N7 (mostly p), and 7% on the half of the atoms that is furthest from the defect.", "bonds_and_near_distances_that_change_most_Å_from_0_to_-1": ["N7–Be1 2.689 → 1.883", "N1–Be1 1.676 → 1.798", "N2–Be1 1.703 → 1.813", "N3–Be1 1.704 → 1.813", "N1–Sc1 2.065 → 2.033", "N8–Ga1 1.940 → 1.968"], "columns": "atom | place at x = 0, in Å from the defect's middle | move to x = 1, in Å | moments at x = 0 and 1, in μB | Bader charges likewise", "nearest_atoms": ["Sc1 | 0.00 -1.12 1.18 | 0.00 -0.02 -0.02 | 0.00 0.00 | 1.96 1.95", "Be1 | 0.00 1.12 -1.18 | 0.00 -0.41 -0.12 | 0.01 0.00 | 1.71 1.72", "N1 | 0.00 0.81 0.47 | 0.00 -0.03 0.03 | 0.02 0.00 | -1.91 -1.86", "N2 | -1.48 1.55 -1.90 | -0.02 -0.03 -0.01 | 0.01 0.00 | -1.85 -1.80", "N3 | 1.48 1.55 -1.90 | 0.01 -0.03 -0.01 | 0.01 0.00 | -1.85 -1.80", "N4 | 1.69 -2.16 0.62 | 0.01 -0.01 -0.01 | 0.00 0.00 | -1.74 -1.74", "N5 | -1.69 -2.16 0.62 | -0.01 -0.01 -0.01 | 0.00 0.00 | -1.74 -1.74", "N6 | 0.00 -1.18 3.27 | 0.00 -0.01 0.00 | 0.00 0.00 | -1.74 -1.74", "N7 | 0.00 -1.44 -2.00 | 0.00 0.35 0.14 | 0.71 0.00 | -1.27 -1.80", "Ga1 | 0.00 -1.19 -3.95 | 0.00 0.04 0.13 | 0.02 0.00 | 1.69 1.67", "N8 | 1.60 -2.11 -4.55 | -0.02 0.02 0.03 | 0.01 0.00 | -1.69 -1.69"]}, "curves_in_HSE06": {"columns": "x | Q in u½Å | the cell's energy in eV above its own minimum, of Be_Ga–Sc_Ga(0) | of Be_Ga–Sc_Ga(-1). Brackets mark a point that the curve leaves out, as one charge's electrons are changing their state there or before it, and a dash one that wasn't obtained.", "points": ["-1.42 | -4.02 | 2.597 | 5.130", "-1.05 | -2.97 | 1.402 | 3.671", "-0.70 | -1.98 | 0.609 | 2.546", "-0.37 | -1.06 | 0.168 | 1.711", "0.00 | 0.00 | 0.000 | 0.977", "0.25 | 0.71 | 0.066 | 0.600", "0.50 | 1.42 | 0.233 | 0.304", "0.75 | 2.13 | (0.385) | 0.091", "1.00 | 2.84 | (0.338) | 0.000", "1.33 | 3.77 | (0.617) | 0.297", "1.44 | 4.09 | (0.951) | 0.643", "1.60 | 4.53 | (1.766) | 1.480", "1.72 | 4.89 | – | 2.697"]}, "host_crystal": {"primitive_cell_Å": ["3.1839 0.0000 0.0000", "-1.5920 2.7574 0.0000", "0.0000 0.0000 5.1846"], "supercell_matrix": [[3, -1, 1], [-2, -3, 2], [1, -2, -2]], "nearest_image_Å": 12.6, "means_over_directions_in_r²SCAN": {"optical_permittivity": 5.43, "static_permittivity": 9.95, "mean_longitudinal_optical_phonon_meV": 91}, "masses_of_one_band_and_valley_in_HSE06": {"electron": {"density_of_states": 0.2, "harmonic_mean": 0.2}, "hole": {"density_of_states": 1.4, "harmonic_mean": 0.51}}}, "notes_on_the_results": {"notes_with_values_in_HSE06_unless_they_name_another_method": ["In r²SCAN the level lies outside the gap, so one of the two charges would give up its carrier to a band."]}, "run_times": ["HSE06 relaxation and search for lower electronic states in our DFT code, 3 runs (156 atoms): 20 to 25 s each on one H100.", "HSE06 in our DFT code: both charges' relaxations, the points of both curves, and the searches for lower electronic states (156 atoms): 206 s on one H100.", "HSE06 relaxation of the perfect supercell, and band edges in the primitive cell, in our DFT code (156 atoms): 19 s on one H200.", "HSE06 electron–phonon couplings with the band edges in our DFT code (156 atoms): 83 s on one H100.", "DD-r²SCAN in our DFT code: both charges' relaxations, the points of both curves, and the searches for lower electronic states (156 atoms): 213 s on one H100.", "DD-r²SCAN relaxation of the perfect supercell, and band edges in the primitive cell, in our DFT code (156 atoms): 17 s on one H200.", "HISS in our DFT code: both charges' relaxations, the points of both curves, and the searches for lower electronic states (156 atoms): 243 s on one H100.", "HISS relaxation of the perfect supercell, and band edges in the primitive cell, in our DFT code (156 atoms): 28 s on one H200.", "r²SCAN in our DFT code: both charges' relaxations, the points of both curves, and the searches for lower electronic states (156 atoms): 822 s on 32 vCPUs (Intel Xeon 6975P-C).", "r²SCAN relaxation of the perfect supercell, and band edges in the primitive cell, in our DFT code (156 atoms): 12 s on one H200."]}